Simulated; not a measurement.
{"formula": "Ti2TaPb", "space_group": "P4/mmm", "property": "Bader charges", "method": {"name": "r²SCAN, with Bader's analysis of the density", "program": "our DFT code", "known_error": "In our tests on over 100 crystals, our DFT code's and VASP's mean charges of an element differed by 0.01 e in the median, and by about 0.3 e at most, in perchlorates, where our DFT code's match a calculation with all the electrons."}, "notes": ["A Bader charge is not an oxidation state: in a salt it's usually smaller, and in an alloy it also counts how the atoms share the space.", "Our own script averages the atoms' charges, and gives any maximum of the density on a bond between two like atoms of a non-metal or metalloid to those atoms.", "Electrons between the atoms, as in an electride, count as an atom's unless the density has a maximum there.", "The values leave out spin–orbit coupling."], "structure": {"cell": {"a": 3.443, "c": 6.301}, "sites": [["Ti", "2g", 0, 0, 0.23], ["Ta", "1c", 0.5, 0.5, 0], ["Pb", "1d", 0.5, 0.5, 0.5]], "relaxed_in": "r²SCAN", "starting_structure": "a calculated one from the Open Quantum Materials Database"}, "values": {"mean_charges_e": {"Ti": 0.91, "Ta": -0.72, "Pb": -1.09}, "mean_basin_volumes_Å3": {"Ti": 12.5, "Ta": 22.9, "Pb": 26.8}}, "ground_state": {"method": "r²SCAN", "program": "our DFT code", "energy_above_hull_meV_per_atom": 10, "magnetic_order": "none"}, "run_times": {"this_property": ["Our DFT code, r²SCAN single point with Bader charges (4 atoms, 2,744 k-points): 33 s on 4 vCPUs (Intel Xeon)."]}}